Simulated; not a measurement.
{"formula": "Zr2GaC", "space_group": "R-3m", "property": "relaxed structure and formation energy", "method": {"name": "r²SCAN", "program": "dft", "known_error": "On alloys and other crystals with few anions or none in our tests, it missed measured formation enthalpies by 0.05 eV per atom and volumes by 1.5% on average. Its competing phases and elements may have used any of our builds. Put on one zero, their energies agreed within 0.13 meV per atom in nine of ten, but about one magnetic run in fifty ended in another state."}, "notes": ["A learned potential took the relaxation's first steps, and DFT finished it. No distortion of lower symmetry was looked for, except any that an order of spins or orbitals brings, so the crystal may be unstable against one.", "The hull is built from a list of measured and predicted phases of these elements, in the same method. Most of those were relaxed by a learned potential and then loosely by DFT, which in a few left the potential's cell as it was.", "In our tests the cohesive energies of 22 transition metals missed by 0.4 eV per atom on average, and a compound carries its elements' errors in proportion.", "The states at the Fermi level are averaged over about 0.1 eV.", "The formation energy is relative to ω-Zr (lower in r²SCAN than its usual form), α-Ga and graphite."], "structure": {"cell": {"a": 3.332, "c": 21.037}, "sites": [["Zr", "6c", 0, 0, 0.2271], ["Ga", "3a", 0, 0, 0], ["C", "3b", 0, 0, 0.5]], "relaxed_in": "r²SCAN", "before_relaxation": {"source": "a calculated one from the Alexandria database", "space_group": "R-3m", "cell": {"a": 3.34, "c": 21.252}, "sites": [["Zr", "6c", 0, 0, 0.2266], ["Ga", "3a", 0, 0, 0], ["C", "3b", 0, 0, 0.5]]}}, "values": {"formation_energy_eV_per_atom": -0.82, "energy_above_hull_meV_per_atom": 49, "cohesive_energy_eV_per_atom": 6.28, "band_gap_eV": 0.0, "states_at_fermi_level_per_eV_per_atom": 0.31, "unenhanced_sommerfeld_coefficient_mJ_per_K2_per_mol_of_atoms": 0.72, "density_g_per_cm3": 6.51, "volume_Å3_per_atom": 16.85, "magnetic_order": "none", "dimensions_of_bonding": 3, "is_polar": false, "nearest_neighbours_Å": {"Zr–C": 2.31, "Zr–Ga": 2.95}, "neighbours": {"Zr": "3 C at 2.31 Å, 3 Ga at 2.95 Å and 9 Zr (3 at 3.19 and 6 at 3.33 Å)", "Ga": "6 Zr at 2.95 Å and 6 Ga at 3.33 Å [cuboctahedron]", "C": "6 Zr at 2.31 Å [CZr₆ octahedron]"}, "lowest_mixture_of_other_formulas": [{"formula": "Zr4GaC3", "space_group": "P6_3/mmc", "share_of_atoms": 0.667, "formation_energy_eV_per_atom": -0.941, "structure_is_from": "OQMD"}, {"formula": "ZrGa", "space_group": "I4_1/amd", "share_of_atoms": 0.333, "formation_energy_eV_per_atom": -0.724, "structure_is_from": "the Materials Project"}], "energy_above_that_mixture_meV_per_atom": 49}, "notes_on_the_results": {"notes": ["Through its 3 C, Zr shares edges with 3 Zr, and corners with 9 Zr (Zr–C–Zr 93 to 180°). That count leaves out Ga.", "Another structure of this formula, one built by analogy in space group P6_3/mmc, lies 11 meV per atom below the crystal. That structure has a formation energy of −0.831 eV per atom and 17.0 Å³ per atom, and is listed with 8 atoms in its primitive cell. On its own mesh of k-points, that structure's gap is zero in r²SCAN.", "No lower state came from starting with parallel spins."]}, "run_times": {"relaxation_and_ground_state": ["The learned potential PET-MAD, first guess at the structure, which DFT may not use (4 atoms): 11 s on 4 vCPUs (AMD EPYC).", "r²SCAN single point, 4 runs (4 atoms): from 5 s (578 k-points, light settings) to 9 s (578 k-points, spin-polarised, light settings) on 4 vCPUs (AMD EPYC), summing to 27 s.", "r²SCAN relaxation (4 atoms, 722 k-points, 5 steps): 12 s on 4 vCPUs (Intel Xeon).", "r²SCAN relaxation (4 atoms, 3,200 k-points, 4 steps): 9 s on 16 vCPUs (AMD EPYC).", "r²SCAN single point with band energies (4 atoms, 722 k-points, bands at 319 k-points): 14 s on 4 vCPUs (Intel Xeon).", "Together these used 6.7 vCPU-minutes."]}}